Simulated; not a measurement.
{"step": "CH3C* → CH2C* + H*", "face": "θ-CuAl₂(001)", "about": "Part of a network of reactions for the thermal atomic layer deposition of CuAl2 on itself. The slab was cut from the crystal at rev-vdW-DF2's lattice (a = 6.044, c = 4.870 Å), and is 7.1 Å thick, with its lowest 55% of atoms held and Al outermost. In rev-vdW-DF2 it had the lowest surface energy of 29 endings of 9 low-index faces that aren't polar, each in its smallest cell, at chemical potentials midway between those of the film's equilibria with its two neighbouring solids. In rev-vdW-DF2's tests of this slab with Cl, CO and an adatom, a finer k-mesh than the energies' moved an energy of adsorption by up to 0.07 eV (5.8%), a wider cell (where the site was the same) by 0.02 eV (1.8%), and more held layers by 0.10 eV (8.0%), where the percentages are of those energies' mean size. The film is taken to be this form of the crystal, though it may grow in another, or be amorphous.", "method": "Plane-wave PAW DFT in our DFT code. rev-vdW-DF2 made the structures and vibrations, from starts that learned potentials proposed, and r²SCAN+rVV10, optB88-vdW and RPBE are single points on those structures. optB88-vdW is close kin to rev-vdW-DF2, so their agreement shows little, and RPBE has no dispersion, so it binds large fragments too weakly. A star marks what is adsorbed. Each fragment is alone in its cell on a clean face, where a film that grows is crowded and rough. Energies are electronic, with no zero-point energy unless they say so. The slab is Al64Cu24, with its lowest 48 atoms held, in a cell of 1.46 nm² by 22.5 Å, with a dipole correction. Its k-mesh is 3×3 for structures and 3×3 for energies, which are extrapolated from a Gaussian smearing of 0.2 eV. Each energy had a search for lower electronic states. rev-vdW-DF2's also tested for a magnet, and the other methods have spin only where it found one. Wavenumbers are with the slab held still, so by the reduced mass the stretch of a bond to one of its atoms is too low, by up to about half where that atom is much the lighter. Reactants and products are each at their lowest found, and apart, from runs that aren't among those timed here. Atoms count as bonded within 1.22 times the sum of their covalent radii plus 0.1 Å, and hollows of different stacking aren't told apart.", "search": "The learned potential PET-MAD began 18 scans and 40 guesses with the bonds half made, and refined the lowest, which it also tried at 24 other places. Another learned potential climbed from 32 copies of the lowest tops. DFT tried 2 of the lowest paths, and a lower one may exist. Moves between sites and conformers are taken to be faster than the step. One calculator jumped between all these structures, which is the likely cause of any warning on its trajectory's energy.", "known_errors": ["Against 15 barriers of small molecules on Ru, Rh, Ir and NiAl, derived from measurements (three are those of functionals that match molecular beams, one of them RPBE), the mean absolute error was 0.41 eV (46% of the mean size) in rev-vdW-DF2, 0.50 (55%) in r²SCAN+rVV10, 0.35 (39%) in optB88-vdW and 0.16 (18%) in RPBE. On average rev-vdW-DF2 put the 7 from the gas 0.56 eV (77%) too low, the 5 splittings on the surface 0.29 eV (31%) too low and the 3 recombinations 0.28 eV (22%) too high. In rev-vdW-DF2, 29 differences between them of over 0.2 eV (0.87 on average) were 58% off, and 86% had the right sign. So rev-vdW-DF2 missed our pass mark (0.2 eV and 25%, with differences under 50% off and 85% right in sign). RPBE met it. Trends between faces are barely tested. No measured case had a halogen, a precursor or a large ligand, or was on Mo or a silicide.", "A random 162 steps were searched again on PET-MAD alone, about three times as hard and from another seed. In rev-vdW-DF2 its top was over 0.1 eV lower (about 14% of a typical barrier) in 24, and that much higher in 11. Only 10 of the lower ones were converged saddles that lead to the products, and those were at most 0.5 eV lower.", "As a test of the program alone, VASP made r²SCAN+rVV10 single points on the same structures for 1099 steps of smaller fragments without spin. Its barriers differed from our DFT code's by a mean 0.004 eV (0.6% of their mean size), and by at most 0.03."], "outcome": "The top is a saddle that was converged on DFT's forces, with a negative curvature along its mode. DFT relaxations from its two sides gave the structures before and after it. Those could stop at 0.05 eV/Å, so either may be a shelf and no true minimum.", "top_above_the_reactants_eV": {"rev-vdW-DF2": 1.32, "r²SCAN+rVV10": 1.43, "optB88-vdW": 1.29, "RPBE": 1.46, "range": "0.17 eV, 12% of their mean size (0.14 eV without RPBE)"}, "reaction_energy_eV": {"rev-vdW-DF2": 0.71, "r²SCAN+rVV10": 0.73, "optB88-vdW": 0.67, "RPBE": 0.82, "range": "0.15 eV, 20% of their mean size (0.06 eV without RPBE)", "signs": "agree"}, "rates": {"about": "By transition-state theory, at kT/h over the highest in free energy of the top and the two sides, with no tunnelling, diffusion or count of equivalent paths. Where two fragments meet, a constant is per site, and is to be multiplied by both coverages. The adsorbate's atoms vibrate harmonically on a rigid slab, with imaginary modes and those under 50 cm⁻¹ raised to that, which understates the entropy of what is loosely bound.", "°C": [200, 300, 400], "forward": {"rev-vdW-DF2_zero_point_change_to_the_top_eV": -0.19, "rev-vdW-DF2_prefactor_over_the_top_at_300_°C_per_s": "4.1e+12", "log10_rate_constant_per_s": {"rev-vdW-DF2": [0.5, 2.7, 4.2], "r²SCAN+rVV10": [-0.6, 1.7, 3.4], "optB88-vdW": [0.8, 2.9, 4.4], "RPBE": [-0.9, 1.5, 3.2], "range": [1.7, 1.4, 1.2], "range_without_RPBE": [1.4, 1.2, 1.0]}}, "backward": {"rev-vdW-DF2_zero_point_change_to_the_top_eV": -0.03, "rev-vdW-DF2_prefactor_over_the_top_at_300_°C_per_s": "6.7e+12", "log10_rate_constant_per_s": {"rev-vdW-DF2": [6.7, 7.8, 8.6], "r²SCAN+rVV10": [5.8, 7.0, 7.9], "optB88-vdW": [6.6, 7.7, 8.5], "RPBE": [6.4, 7.5, 8.3], "range": [0.9, 0.8, 0.7], "range_without_RPBE": [0.9, 0.8, 0.7]}}}, "in_rev-vdW-DF2": {"apart": {"CH3C*": "C to 3 Al", "CH2C*": "C to 3 Al; C to 1 Al", "H*": "H to 1 Al"}, "along_the_path": {"before": {"eV_against_the_top_on_the_structures_mesh": -1.32, "parting_C2–H4_Å": 1.1, "bonded": "C to 3 Al"}, "top": {"eV_against_the_top_on_the_structures_mesh": 0.0, "parting_C2–H4_Å": 1.88, "bonded": "C to 3 Al; H to 1 Al"}, "after": {"eV_against_the_top_on_the_structures_mesh": -0.58, "parting_C2–H4_Å": 3.79, "bonded": "C to 3 Al; C to 1 Al; H to 1 Al"}}, "at_the_top": {"bonds_to_the_slab_Å": {"C1–Al(s)": [2.01, 2.02, 2.11], "H4–Al(s)": [1.7]}, "own_bonds_Å": {"C1–C2": 1.4, "C2–H3": 1.1, "C2–H5": 1.1}, "bader_charge_e": -2.27, "bader_charges_e": {"C1": -1.75, "C2": -0.02, "H3": 0.03, "H4": -0.57, "H5": 0.03}, "work_function_eV": {"clean": 4.06, "with_it": 3.98}, "largest_move_of_a_slab_atom_Å": 0.69, "wavenumbers_cm-1": "467i 170 240 319 387 445 463 676 912 1040 1197 1381 1469 2959 3020", "structure_Å": "C1 0.00 0.00 1.26; C2 0.54 0.50 2.44; H3 0.06 1.29 3.03; H4 1.81 1.77 1.86; H5 1.34 -0.02 3.00; Al(s) 1.38 -0.78 0.00; Al(s) -1.35 -1.37 0.40; Al(s) -0.80 1.39 0.04; Al(s) 2.35 2.32 0.35"}}, "doubts": ["Some of these results are doubtful; see the notes after them."], "notes_on_the_results": {"doubts": ["The top moves distant atoms of the slab by up to 0.46 Å, so its energy may include a change of the face itself."]}, "run_times": ["a search for a fragment's poses with the learned potential PET-MAD (93 atoms): 186 s on 16 vCPUs (AMD EPYC).", "a search for a step's saddles with the learned potential PET-MAD (93 atoms): 427 s on 16 vCPUs (AMD EPYC).", "rev-vdW-DF2 search for a saddle and its ends in our DFT code, with the learned potential PET-MAD choosing the steps (93 atoms): 737 s on 16 vCPUs (AMD EPYC).", "rev-vdW-DF2 relaxation of a slab in our DFT code (88 atoms): 45 s on 16 vCPUs (AMD EPYC).", "rev-vdW-DF2 single point on a slab in our DFT code, with a search for lower electronic states, 3 runs (88 to 93 atoms): 23 to 221 s each on 16 vCPUs (AMD EPYC).", "r²SCAN+rVV10 single point on a slab in our DFT code, with a search for lower electronic states, 2 runs (88 to 93 atoms): 96 to 106 s each on 16 vCPUs (AMD EPYC).", "optB88-vdW single point on a slab in our DFT code, with a search for lower electronic states, 2 runs (88 to 93 atoms): 29 to 37 s each on 16 vCPUs (AMD EPYC).", "RPBE single point on a slab in our DFT code, with a search for lower electronic states, 2 runs (88 to 93 atoms): 28 to 35 s each on 16 vCPUs (AMD EPYC).", "searches for saddles and their ends with a learned potential, and not DFT (93 atoms): 22 s on one shared H100.", "rev-vdW-DF2 force constants of an adsorbate by finite differences in our DFT code (93 atoms): 684 s on 16 vCPUs (AMD EPYC)."]}